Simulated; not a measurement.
{"formula": "Cu(C4H4N2)(SCN)", "space_group": "P2_1", "property": "Seebeck coefficient against doping and temperature", "of": {"carriers": "electrons"}, "method": {"name": "Boltzmann equation at a constant relaxation time, on r²SCAN's bands with spin–orbit coupling and without rVV10", "program": "The DFT code and BoltzTraP2 26.3.1", "known_error": "In our only tests with gaps over 1 eV in r²SCAN, on three oxides and TiCoSb, whose gaps reach 2.2 eV, it fell short of all 14 measured coefficients, typically by a third. Our checks add no k-points between the lines that a note describes, so a value can occasionally be off by several times what they show, above all where many bands cross near an edge, as in a supercell."}, "notes": ["Each mass is that of one parabolic band with as many electrons and the same conductivity or Seebeck coefficient. Those are of the electrons alone, and count the undoped crystal's own among them.", "While one sign of carrier conducts, the coefficient depends on how the relaxation time changes with energy, and not on its length. The second set of values has scattering in proportion to the density of states, which in doped crystals missed measurements by more, nearly always falling short, and sometimes had the wrong sign.", "Doping only moves the Fermi level in the static crystal's bands, which is crude at 10²¹ per cm³. Phonon drag and polarons are left out, and whether the crystal can be so doped or so heated isn't calculated.", "The remaining notes are on the crystal's structure and ground state.", "r²SCAN+rVV10 puts Cu's and Ag's filled d levels too high, so such a compound's gap is typically 0.6 to 1.1 eV too narrow, and can close."], "caution": "Some of these results are doubtful; see the notes after them.", "values": {"net_doping_per_cm3": [1e+18, 1e+19, 1e+20, 1e+21], "seebeck_coefficient_microvolt_per_K": {"300 K": [-763, -565, -368, -177], "600 K": [-806, -608, -409, -208], "900 K": [-308, -611, -419, -216]}, "seebeck_coefficient_with_scattering_by_density_of_states_microvolt_per_K": {"300 K": [-711, -512, -315, -126], "600 K": [-783, -584, -386, -189], "900 K": [242, -595, -422, -224]}, "seebeck_coefficient_by_axis_microvolt_per_K": {"best conducting": {"300 K": [-787, -588, -391, null], "600 K": [null, null, null, null], "900 K": [null, null, null, null]}, "second": {"300 K": [-726, -528, -330, -136], "600 K": [-778, -580, -381, -180], "900 K": [-291, -595, -403, -202]}, "third": {"300 K": [null, null, null, null], "600 K": [null, null, null, null], "900 K": [null, null, null, null]}}, "conductivity_over_relaxation_time_1e18_per_ohm_m_s": {"300 K": [0.0022, 0.022, 0.22, 1.9], "600 K": [0.0013, 0.013, 0.12, 1.1], "900 K": [0.0012, 0.0089, 0.088, 0.82]}, "conductivity_over_relaxation_time_by_axis_1e18_per_ohm_m_s": {"best conducting": {"300 K": [0.0038, 0.038, 0.37, null], "600 K": [null, null, null, null], "900 K": [0.0026, null, null, null]}, "second": {"300 K": [0.0026, 0.026, 0.25, 1.9], "600 K": [0.0011, 0.011, 0.11, 0.96], "900 K": [0.001, 0.0072, 0.071, 0.63]}, "third": {"300 K": [null, null, null, null], "600 K": [null, null, null, null], "900 K": [null, null, null, null]}}, "undoped_seebeck_coefficient_microvolt_per_K": {"900 K": 794}, "undoped_seebeck_coefficient_with_scattering_by_density_of_states_microvolt_per_K": {"900 K": 875}, "undoped_seebeck_coefficient_by_axis_microvolt_per_K": {"best conducting": {"900 K": 797}, "second": {"900 K": 812}, "third": {"900 K": null}}, "undoped_conductivity_over_relaxation_time_1e18_per_ohm_m_s": {"900 K": 0.0022}, "undoped_conductivity_over_relaxation_time_by_axis_1e18_per_ohm_m_s": {"best conducting": {"900 K": 0.0047}, "second": {"900 K": 0.0017}, "third": {"900 K": null}}, "undoped_carriers_of_each_sign_per_cm3": {"900 K": 1.7e+17}, "fermi_level_above_the_conduction_band_bottom_eV": {"300 K": [-0.18, -0.12, -0.06, 0.01], "600 K": [-0.41, -0.29, -0.17, -0.05], "900 K": [-0.65, -0.47, -0.29, -0.11]}, "conductivity_mass_in_electron_masses": {"300 K": [13, 13, 13, 15], "600 K": [22, 22, 23, 25], "900 K": [32, 32, 32, 34]}, "seebeck_mass_in_electron_masses": {"300 K": [8.1, 8.1, 8.1, 7.9], "600 K": [5.6, 5.6, 5.6, 5.1], "900 K": [4.1, 4.1, 4.0, 3.7]}, "highest_power_factor_over_relaxation_time_1e10_W_per_m_K2_s": {"300 K": 5.9, "600 K": 5.0, "900 K": 3.8}, "doping_at_that_power_factor_per_cm3": {"300 K": 9e+20, "600 K": 1e+21, "900 K": 1e+21}, "seebeck_coefficient_at_that_power_factor_microvolt_per_K": {"300 K": -183, "600 K": -208, "900 K": -216}, "gap_of_these_bands_eV": 1.47}, "structure": {"cell": {"a": 3.695, "b": 10.457, "c": 8.198, "beta": 98.17}, "sites": [["Cu", "2a", 0.2016, 0, 0.0967], ["C", "2a", 0.1078, 0.8489, 0.5483], ["C", "2a", 0.194, 0.7192, 0.5462], ["C", "2a", 0.2881, 0.2895, 0.0848], ["C", "2a", 0.3052, 0.6728, 0.404], ["C", "2a", 0.3201, 0.7581, 0.2753], ["N", "2a", 0.1264, 0.928, 0.4229], ["N", "2a", 0.2335, 0.8818, 0.2854], ["N", "2a", 0.2443, 0.1789, 0.097], ["H", "2a", 0.019, 0.893, 0.6557], ["H", "2a", 0.1707, 0.6583, 0.6508], ["H", "2a", 0.3812, 0.5738, 0.3914], ["H", "2a", 0.403, 0.7285, 0.1595], ["S", "2a", 0.3452, 0.4447, 0.0697]], "relaxed_in": "r²SCAN+rVV10", "starting_structure": "a measured one from the Crystallography Open Database"}, "ground_state": {"method": "r²SCAN+rVV10", "program": "dft", "energy_above_hull_meV_per_atom": 309, "magnetic_order": "none"}, "notes_on_the_results": {"notes": ["The undoped crystal's own electrons and holes change the coefficient by 10 μV/K or more up to 10¹⁸ per cm³ at 900 K, and the second set's often at heavier doping and lower temperature too. Those values hang on the gap, and on giving electrons and holes the same relaxation time. r²SCAN usually makes a gap too narrow. HSE06 gives these bands a gap of 2.49 eV.", "The electrons are so heavy that they may hop rather than move in bands, which the calculation assumes.", "The bands have a gap of 1.47 eV, against a gap of 1.47 eV without spin–orbit coupling.", "Within 0.3 eV of their bottom, the conduction bands have minima at the zone-boundary point k = (0, 0, 0.5) (one valley), at the zone-boundary point k = (0.5, 0, −0.5) (one valley, 0.04 eV higher), at the zone-boundary point k = (0.5, 0.5, −0.5) (one valley, 0.06 eV higher) and at the zone-boundary point k = (0, 0.5, 0.5) (one valley, in one spin–orbit branch, 0.07 eV higher). Here k is in the reciprocal axes of the conventional cell. Valleys with a barrier of under 15 meV between them count as one. Where the coupling parts the spins, a valley that is named for a point may lie beside it. Where two bands cross, the interpolation can make the crossing look like a valley.", "The sums count the calculated bands' states within 1.2 eV of the band edges, with BoltzTraP2's limit on the Fermi function's argument (fd._FD_XMAX) set to 60. For the second set, our script finds the mean squared velocity at each energy in bins of 0.005 meV, on up to eight randomly shifted k-meshes.", "BoltzTraP2 interpolated the bands from 462 k-points that symmetry leaves distinct, and misses further points near the edges by about 1 meV. The crystal's lattice planes lie up to 10.5 Å apart, so each k-point near a band edge was put on a line of 12 across the zone, at right angles to those planes. As a check, the sums were repeated with lines of half as many, and with a Fourier series that is smoother from one line to the next, each time with other random shifts. That changes the given tables of Seebeck coefficients and conductivities by 5% or less, with a coefficient's size taken as at least 86 μV/K and at most 500. Any that it changes by over 5%, or doesn't give, is null, as is an axis's coefficient wherever its conductivity is. So is any mass or power factor that rests on one, or itself changes by over 10%, or whose best doping isn't settled.", "The undoped values hang on the gap, and the coefficient above all on the assumption that electrons and holes have the same relaxation time. At 300 and 600 K so few carriers cross the gap that they aren't given.", "The values without an axis are for grains of all orientations side by side. In so low a symmetry the axes are the conductivity's principal ones, which are found anew at each doping and temperature. It can conduct under 5% as well along the third as it does at best, so the coefficient there is of little use, and a few carriers of the other sign can set it.", "The highest power factor is sought among the dopings of 10¹⁷ to 10²¹ per cm³ that give the coefficient the carriers' own sign, and leave the Fermi level within 0.5 eV of the gap. At 600 and 900 K it is still rising at one of those limits.", "The remaining notes are on the crystal's structure and ground state.", "Its volume ends 7% smaller than in the measured structure from which it began. The calculation leaves out thermal and zero-point expansion."]}, "run_times": {"this_property": ["r²SCAN single point (28 atoms, 36 k-points): 20 s on 4 vCPUs (AMD EPYC).", "r²SCAN single point (28 atoms, 120 k-points): 16 s on 16 vCPUs (AMD EPYC).", "r²SCAN single point with band energies, 2 runs (28 atoms, 36 k-points): 10 s (bands at 24 k-points) and 17 s (bands at 98 k-points) on 16 vCPUs (AMD EPYC).", "r²SCAN single point with band energies (28 atoms, 36 k-points, bands at 10 k-points): 22 s on 4 vCPUs (AMD EPYC).", "r²SCAN+SOC single point with band energies, 2 runs (28 atoms, 36 k-points): 33 s (bands at 44 k-points) and 2.5 min (bands at 160 k-points) on 16 vCPUs (AMD EPYC).", "r²SCAN+SOC single point with band energies, 2 runs (28 atoms, 36 k-points, bands at 144 k-points): 2.7 to 2.8 min each on 16 vCPUs (Intel Xeon).", "BoltzTraP2, band interpolation and Boltzmann transport, 3 runs (28 atoms, 20 bands): from 15 s (235 irreducible k-points) to 24 s (462 irreducible k-points) on 4 vCPUs (AMD EPYC), summing to 56 s.", "BoltzTraP2, band interpolation and search for valleys (28 atoms, 20 bands, 180 irreducible k-points): 2 s on 4 vCPUs (Intel Xeon).", "Together these used 2.6 vCPU-hours."]}}